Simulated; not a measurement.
{"formula": "CaMg3SiN4", "space_group": "I4_1/a", "property": "point defect", "of": {"defect": "Mn on Mg's site", "site": ["Mg", "16f", 0.0155, 0.0886, 0.0605]}, "method": {"name": "r²SCAN supercell at one k-point, searched from several starting structures in PBEsol, corrected for its size, and set against HSE06's band edges", "program": "VASP 6.6.1, with our DFT code for the band edges and the permittivity, and pydefect 0.10.1 for the correction", "known_error": "Twenty-nine levels of Ti to Cu, nearly all in tetrahedral semiconductors, were 0.2 eV from measured ones on average, but both in gaps of over 3.5 eV were 0.8 too high; formation energies were 0.5 eV off for Schottky and Frenkel pairs, nearly all in halides, and a like calculation of neutral oxygen vacancies was 0.8 eV off."}, "notes": ["Where Mn has a partly filled d or f shell, its levels are less sure, since r²SCAN misplaces such a shell.", "The remaining notes are on the crystal's structure and ground state.", "The gap in r²SCAN is typically 20 to 30% too narrow, by our tests."], "caution": "Some of these results are doubtful; see the notes after them.", "values": {"host_band_gap_eV": 3.7, "stable_charges": [3, 2, 1, 0, -1], "transition_levels": [{"charges": "+3/+2", "above_valence_band_eV": 0.38, "below_conduction_band_eV": 3.33}, {"charges": "+2/+1", "above_valence_band_eV": 1.08, "below_conduction_band_eV": 2.62}, {"charges": "+1/0", "above_valence_band_eV": 1.56, "below_conduction_band_eV": 2.14}, {"charges": "0/-1", "above_valence_band_eV": 3.32, "below_conduction_band_eV": 0.38}], "formation_energy_with_fermi_level_at_valence_band_top_eV": {"+3": -2.5, "+2": -2.12, "+1": -1.04, "0": 0.53, "-1": 3.85, "-2": 7.87}, "formation_energy_with_fermi_level_in_mid_gap_eV": 0.53, "growth_for_these_energies": {"favours_the_defect": "most", "chemical_potentials_from_elements_at_0_K_eV": {"Mn": -0.02, "Mg": -0.68}, "in_equilibrium_with": ["solid MgSiN₂ from the Materials Project", "solid CaMn₂N₂ from our own calculations"]}, "unpaired_electrons": {"+3": 2, "+2": 3, "+1": 4, "0": 5, "-1": 4}, "capture_of_a_carrier": {"charge_before": 1, "captures": "electron", "zero_phonon_line_eV": 2.14, "relaxation_energy_eV": 0.87, "mean_phonon_energy_meV": 78, "huang_rhys_factor": null, "classical_barrier_to_nonradiative_capture_eV": null, "emission_peak_if_radiative_eV": 1.27, "emission_width_at_300_K_eV": 0.64}}, "structure": {"origin_choice": 2, "cell": {"a": 11.376, "c": 13.413}, "sites": [["Ca", "16f", 0.2255, 0.0148, 0.4037], ["Mg", "16f", 0.0067, 0.3841, 0.3221], ["Mg", "16f", 0.0155, 0.0886, 0.0605], ["Mg", "16f", 0.0294, 0.094, 0.5612], ["Si", "16f", 0.0399, 0.0693, 0.8032], ["N", "16f", 0.0398, 0.3992, 0.9137], ["N", "16f", 0.0539, 0.4289, 0.699], ["N", "16f", 0.0877, 0.4226, 0.1843], ["N", "16f", 0.0992, 0.42, 0.4537]], "relaxed_in": "r²SCAN", "starting_structure": "a measured one from the Crystallography Open Database"}, "ground_state": {"method": "r²SCAN", "program": "our DFT code", "energy_above_hull_meV_per_atom": 0, "magnetic_order": "none"}, "notes_on_the_results": {"notes": ["Charges from +3 to −3 were calculated, in a supercell of 72 atoms whose images lie 10.5 Å apart. There, at one mean-value k-point, away from Γ, VASP relaxed 44 defect structures with PBEsol, and then, with r²SCAN, the best at each charge that the defect held. A relaxation stops, often at its first step in the second functional, once it is predicted to gain under 4 meV more in the first or 8 meV in the second, and that gain is counted. One that runs out of steps may have up to 50 meV left. The size correction (after Kumagai and Oba) uses a static permittivity of 12.6 to 15.0 by axis. Of three sites it is on the one that is lowest at a charge of +3, by 0.12 and 0.57 eV in PBEsol. Its other charges were started only there, and on another site its levels may differ.", "Aligned by the mean electrostatic potential, HSE06's valence-band top lies 0.58 eV below r²SCAN's, and its conduction-band bottom 0.02 eV above r²SCAN's, whose gap is 3.10 eV with the supercell's settings. Unless it is said below, a deep level stays put while those edges move, so its depth changes by that edge's shift.", "At a charge of +3, with two unpaired electrons and 91% of the atoms' spin on one Mn, it has 4 N at 1.75 to 1.90 Å, where Mg had 4 N at 1.97 to 2.20 Å. At a charge of +2, with three unpaired electrons and 94% of the atoms' spin on one Mn, it has 4 N at 1.83 to 1.95 Å, where Mg had 4 N at 1.97 to 2.20 Å. At a charge of +1, with four unpaired electrons and 94% of the atoms' spin on one Mn, it has 4 N at 1.91 to 2.22 Å, where Mg had 4 N at 1.97 to 2.20 Å. At a charge of 0, with five unpaired electrons and 92% of the atoms' spin on one Mn, it has 4 N at 2.01 to 2.31 Å, where Mg had 4 N at 1.97 to 2.20 Å. At a charge of −1, with four unpaired electrons and 93% of the atoms' spin on one Mn, it has 3 N at 1.97 to 2.17 Å, where Mg had 4 N at 1.97 to 2.20 Å (of which 1 N is now 2.68 Å away), and lies 0.4 Å off the site.", "At a charge of +1 the defect can capture an electron from the conduction-band bottom, which frees 2.14 eV. The atoms then move, by 1.8 amu^½ Å in mass-weighted distance, and give 0.87 eV to phonons, so the emission peaks at 1.27 eV. Of that relaxation, 0.30 eV is the correction for the cell's size, mostly for the ions' polarisation beyond it. The motion and its forces are only those within the cell. By the forces that set off that motion, the phonons' mean energy is 78 meV. That makes the band 0.61 eV wide at half its height in the cold, and 0.64 eV at 300 K. The classical barrier to capture and the Huang–Rhys factor are too sensitive to the small forces that were left on the initial structure to be given. Any error in HSE06's gap passes into these energies. Stiff modes rule the phonons' mean energy, so a Huang–Rhys factor made from it would be a lower bound. This isn't the light of a transition within Mn's own d or f shells, which wasn't calculated. In our tests in GaN, this method's emission peaks were 0.15 to 0.9 eV too low.", "With the Fermi level at the valence-band top, the formation energy is 12.40 eV at a charge of −3. By these runs that charge is never stable, and in a larger cell the defect may not keep it.", "N₂ is taken as no richer than at 1000 K and 1 bar, and all else is at 0 K. Elemental Mn is taken as antiferromagnetic, body-centred cubic δ-Mn. That came out below α-Mn, the real form at room temperature, in the collinear magnetic orders that we calculated. With the Fermi level less than 1.06 eV above the valence-band top its energy is below zero, so it would form until it had pushed the Fermi level back.", "The level (+3/+2) lies inside r²SCAN's own valence band, and would leave the gap if it moved with that edge to HSE06's. By this method, the last hole at a charge of +3 is bound hardly more deeply, if at all, than one that traps itself in the perfect crystal, which gains 0.24 eV with its self-interaction avoided. So it may belong or pass to the host, and that charge may not be stable. Only the nearest neighbours are listed, so longer bonds may be left out. HSE06 often makes so wide a gap too narrow, by a few tenths of an eV or, in the widest, by over 2 eV, so levels may lie further from one edge or both than is given, and one just inside the true gap may be missed. The edges' error also passes into the formation energies of charged states, and of those with a shallow or localised carrier."]}, "run_times": {"this_property": ["Our DFT code, r²SCAN single point (72 atoms, 16 k-points): 9 s on 16 vCPUs (AMD EPYC).", "Our DFT code, HSE06 single point with band energies (72 atoms, 2×2×2 k-mesh, bands at 1 k-point): 2.9 min on 32 vCPUs (AMD EPYC).", "Our DFT code, r²SCAN single point with band energies (72 atoms, 3×3×3 k-mesh, bands at 4 k-points): 15 s on 16 vCPUs (AMD EPYC).", "Our DFT code, r²SCAN DFPT Γ-point phonons, permittivity and Born charges with their ground state (72 atoms, 16 k-points, further k-points of its own for the field's response): 6.1 min on 16 vCPUs (AMD EPYC).", "pydefect, finite-size charge corrections, 47 runs: 2 to 4 s each on 4 vCPUs, summing to 1.7 min.", "Its runs, timed or not, include those on the perfect crystal, and any on an element, but not those behind its hull of competing phases."]}}